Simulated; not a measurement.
{"formula": "InAs", "space_group": "F-43m", "property": "a dopant's or impurity's charge states, levels and formation energy", "of": {"defect": "Sn on In's site"}, "series": ["Guests on In's site in InAs (F-43m)", "Sn on In's site in different crystals"], "results": {"r²SCAN+rVV10": {"method": {"name": "r²SCAN+rVV10 supercell at one k-point, searched from several starting structures in PBEsol, corrected for its size, and set against HSE06's band edges, with the energies of the states that are stable or nearly so from a larger supercell of 128 atoms at four k-points", "program": "VASP 6.6.1 for the supercells and the alignment of the band edges, and our DFT code for the host's permittivities, gap in HSE06 and competing phases, with our own scripts for the search, the relaxations and the size correction", "known_error": "As it's run here, 16 levels of single donors were 0.12 eV from measured ones on average, or 39% of their mean depth. It gave no value for 4 more, which may be the harder ones. For impurities of all sorts it missed our pass mark in Ge, since it lacked over a fifth of the levels and it often mistook the change from one guest to another: 29 levels were 24% of the gap off on average, and mostly too high. The tests of the method as it's run here weren't blind: the calculation, and our rules for which values count, were refined after results on those cases had been seen, though nothing was fitted to them. With earlier builds and no larger supercell, a blind test missed our pass mark on 20 donors, whose depths were 0.15 eV from measured ones on average (75% of the mean depth). Formation energies were checked only for 8 interstitial 3d metals in Si, and were 0.43 eV (16%) from measured ones on average, and mostly too low.", "formation_energies": "They are VASP's, all lowered by 0.01 eV, which is our DFT code's difference from it on single points at a charge of +1, each with its own elements. That is because VASP's PAW files here are lighter."}, "values": {"host_band_gap_in_HSE06_eV": 0.43, "stable_charges": [1, 0], "transition_levels": [{"charges": "+1/0", "rests_on": "a hydrogen-like model with r²SCAN's band mass", "above_valence_band_eV": 0.42, "below_conduction_band_eV": 0.0, "kind": "shallow donor"}], "formation_energy_with_fermi_level_at_valence_band_top_eV": {"+1": -0.52, "0": -0.09}, "formation_energy_with_fermi_level_in_mid_gap_eV": -0.31, "growth_for_these_energies": {"favours_the_defect": "most", "chemical_potentials_from_elements_at_0_K_eV": {"Sn": -0.18, "In": -0.72}, "in_equilibrium_with": ["solid SnAs from the Materials Project"]}}, "bader_charges": {"method": "Bader's partition of r²SCAN+rVV10's density in our DFT code, on VASP's structures and spins, in units of e. They are usually much smaller than formal charges.", "by_the_cell's_charge": {"+1": {"guest": 0.86, "atom_that_it_replaces": 0.84, "nearest_neighbours": [{"element": "As", "count": 4, "mean_charge": -0.78, "in_the_perfect_crystal": -0.84}]}}}, "second_code": {"method": "Our DFT code repeated the stable states in r²SCAN+rVV10 as single points on VASP's structures and spins, with its own PAW files and its own energies of the elements. It then searched each for a lower electronic state, with the spin free and the atoms held. The structures, the band edges, any change in a larger supercell and any hydrogen-like estimate are taken from the first calculation, so those aren't checked.", "formation_energy_from_the_elements_in_mid_gap": {"VASP_eV": 0.25, "dft_eV": 0.24, "difference_as_percent": -5.6}, "search_by_charge": {"+1": "It found no state more than 0.05 eV lower."}}}, "HSE06": {"method": {"name": "HSE06 supercell at one k-point, with the atoms relaxed from where r²SCAN+rVV10 left them after a search in PBEsol, and corrected for its size, with r²SCAN+rVV10's changes of energy in a larger supercell of 128 atoms at four k-points", "program": "Our DFT code, after the semilocal runs in VASP 6.6.1, with our own scripts for the search, the relaxations and the size correction", "known_error": "As it's run here, 19 levels of single donors were 0.10 eV from measured ones on average, or 32% of their mean depth. It gave no value for 1 more, which may be the harder ones. For impurities of all sorts it missed our pass mark in Ge, since it lacked over a fifth of the levels and it often mistook the change from one guest to another: 30 levels were 24% of the gap off on average, and mostly too high. The tests of the method as it's run here weren't blind: the calculation, and our rules for which values count, were refined after results on those cases had been seen, though nothing was fitted to them. With an earlier build of VASP, no larger supercell and the atoms held, a blind test missed our pass mark on 20 donors, whose depths were 0.13 eV from measured ones on average (59% of the mean depth)."}, "values": {"host_band_gap_eV": 0.43, "stable_charges": [1, 0], "transition_levels": [{"charges": "+1/0", "rests_on": "a hydrogen-like model with r²SCAN's band mass", "above_valence_band_eV": 0.43, "below_conduction_band_eV": 0.0, "kind": "shallow donor"}]}}, "DD-RSH-CAM": {"method": {"name": "DD-RSH-CAM supercell at one k-point, with the atoms relaxed from where r²SCAN+rVV10 left them after a search in PBEsol, and corrected for its size, with r²SCAN+rVV10's changes of energy in a larger supercell of 128 atoms at four k-points", "program": "Our DFT code, after the semilocal runs in VASP 6.6.1, with our own scripts for the search, the relaxations and the size correction", "known_error": "As it's run here, 20 levels of single donors were 0.15 eV from measured ones on average, or 50% of their mean depth, and mostly too deep. For impurities of all sorts it missed our pass mark in Ge, since it lacked over a fifth of the levels and it often mistook the change from one guest to another: 30 levels were 23% of the gap off on average, and mostly too high. The tests of the method as it's run here weren't blind: the calculation, and our rules for which values count, were refined after results on those cases had been seen, though nothing was fitted to them. With an earlier build of VASP, no larger supercell and the atoms held, a blind test missed our pass mark on 17 donors, whose depths were 0.19 eV from measured ones on average (79% of the mean depth)."}, "values": {"host_band_gap_eV": 0.53, "stable_charges": [1, 0], "transition_levels": [{"charges": "+1/0", "rests_on": "a hydrogen-like model with r²SCAN's band mass", "above_valence_band_eV": 0.53, "below_conduction_band_eV": 0.0, "kind": "shallow donor"}]}}}, "agreement": "The functionals r²SCAN+rVV10, HSE06 and DD-RSH-CAM agree that this defect can turn positive (a donor level), and that it is stable at a charge of +1 and 0. A level counts here however deep it is, and needn't dope the crystal. The one level that can be compared is (+1/0): r²SCAN+rVV10, HSE06 and DD-RSH-CAM make it shallow by the same hydrogen-like model, and differ by 2% of the gap. These results aren't independent: the hybrids start from r²SCAN+rVV10's structures and spins, or from each other's, and try no other charge, and r²SCAN+rVV10 takes HSE06's band edges.", "formation_energy_from_the_elements_in_mid_gap": {"about": "The guest comes from its element at 0 K, and any atom that it replaces returns to its own, so no compound limits their chemical potentials. The Fermi level is in the middle of HSE06's gap, and each method has its own lowest charge there. The elements have r²SCAN's structures and magnetic orders in each method, but for weak moments and moves worth under 0.05 eV, and any change that r²SCAN found in a larger supercell is added in each. Unless it's noted otherwise, the r²SCAN and rev-vdW-DF2 values are VASP's, shifted by our DFT code's difference from it on single points in r²SCAN. The HSE06 value comes from the same code and supercells as its levels, with no dispersion forces. The rev-vdW-DF2 value comes from single points in VASP on r²SCAN's structures and spins, at each charge within 0.5 eV of the lowest in r²SCAN. HSE06's and rev-vdW-DF2's formation energies haven't been checked against measurements.", "r²SCAN+rVV10": {"program": "VASP, shifted towards our DFT code", "charge": 1, "energy_eV": 0.24}, "HSE06": {"program": "our DFT code", "charge": 1, "energy_eV": 0.18, "by_charge_with_fermi_level_at_valence_band_top_eV": {"+1": -0.03}}, "rev-vdW-DF2": {"program": "VASP, shifted towards our DFT code", "charge": 1, "energy_eV": 0.03}, "agreement": {"on_the_sign": "too near zero to tell", "spread_eV": 0.21, "spread_as_percent_of_the_mean_size": 140}}, "explaining_quantities": {"about": "These are for the first supercell, and the charges that came out stable, except those whose energy is only an estimate. Each functional relaxes from the last one's structure, and stops once it's predicted to gain under 8 meV more (16 in r²SCAN, after its first step), so distances may be a few hundredths of an Å off its own minimum, or still the last one's. One k-point can split bonds that should be equal, by as much as 6% for a soft centre in a narrow gap, and so a splitting of that size doesn't show a real distortion. A guest's move off its site may be false too. Orbitals are Kohn–Sham ones at the supercell's one k-point, which misses the band edges, and count from that functional's own valence-band top with no correction for the cell's charge, so they aren't transition levels. The nearest atoms needn't all be bonded.", "host_band_edges_on_r²SCAN+rVV10's_structure_with_the_mean_potentials_aligned": {"r²SCAN+rVV10": {"valence_band_top_eV": 0.0, "conduction_band_bottom_eV": 0.13}, "HSE06": {"valence_band_top_eV": -0.16, "conduction_band_bottom_eV": 0.26}}, "host_static_permittivity_in_HSE06_principal_values": [14.7, 14.7, 14.7], "r²SCAN+rVV10": {"moments_and_shares": "within VASP's atomic spheres", "nearest_atoms_of_the_replaced_atom_Å": {"As": [2.63, 2.63, 2.64, 2.64]}, "by_charge": {"+1": {"no_atom_moved_in_this_functional": true, "nearest_atoms_Å": {"As": [2.63, 2.63, 2.63, 2.63]}, "guest_off_its_site_Å": 0.0, "largest_move_of_a_host_atom_Å": 0.04, "the_cell's_moment_μB": 0, "highest_filled_orbital": {"eV": -0.15, "percent_on_the_guest": 0}, "lowest_empty_orbital": {"eV": 1.28, "percent_on_the_guest": 16}}}}, "HSE06": {"moments_and_shares": "Hirshfeld's and Voronoi's, in our DFT code", "nearest_atoms_of_the_replaced_atom_Å": {"As": [2.63, 2.63, 2.64, 2.64]}, "by_charge": {"+1": {"no_atom_moved_in_this_functional": true, "nearest_atoms_Å": {"As": [2.63, 2.63, 2.63, 2.63]}, "guest_off_its_site_Å": 0.0, "largest_move_of_a_host_atom_Å": 0.04, "the_cell's_moment_μB": 0, "highest_filled_orbital": {"eV": -0.21, "percent_on_the_guest": 0}, "lowest_empty_orbital": {"eV": 1.69, "percent_on_the_guest": 11}}}}, "DD-RSH-CAM": {"moments_and_shares": "Hirshfeld's and Voronoi's, in our DFT code", "nearest_atoms_of_the_replaced_atom_Å": {"As": [2.63, 2.63, 2.64, 2.64]}, "by_charge": {"+1": {"no_atom_moved_in_this_functional": true, "nearest_atoms_Å": {"As": [2.63, 2.63, 2.63, 2.63]}, "guest_off_its_site_Å": 0.0, "largest_move_of_a_host_atom_Å": 0.04, "the_cell's_moment_μB": 0, "highest_filled_orbital": {"eV": -0.2, "percent_on_the_guest": 0}, "lowest_empty_orbital": {"eV": 1.75, "percent_on_the_guest": 12}}}}}, "structure": {"host": {"relaxed_in": "r²SCAN+rVV10", "relaxed_by": "our DFT code", "cell": {"a": 6.082}, "sites": [["In", "4a", 0, 0, 0], ["As", "4c", 0.25, 0.25, 0.25]], "starting_structure": "a measured one from the Crystallography Open Database"}, "defect_in_r²SCAN+rVV10": {"supercell_vectors_Å": [[9.123, 0.0, -9.123], [0.0, 9.123, -9.123], [9.123, 9.123, 0.0]], "the_16_nearest_atoms_from_the_guest_by_charge_Å": {"+1": [["As", -1.52, -1.53, 1.51], ["As", -1.52, 1.51, -1.52], ["As", 1.51, -1.53, -1.52], ["As", 1.52, 1.52, 1.52], ["In", 3.05, 0.03, -3.05], ["In", -3.05, 0.03, 3.05], ["In", 0.03, -3.05, 3.05], ["In", -3.05, 3.05, 0.03], ["In", 3.05, -3.05, 0.03], ["In", 0.03, 3.05, -3.05], ["In", -3.05, -3.06, -0.04], ["In", -0.04, -3.06, -3.05], ["In", 3.06, 3.06, -0.03], ["In", -3.06, -0.03, -3.05], ["In", -0.02, 3.06, 3.06], ["In", 3.06, -0.03, 3.06]]}}}, "notes": {"on all the methods": ["Charges from +1 to −1 were calculated, in a supercell of 54 atoms whose images lie 12.9 Å apart. There, at one mean-value k-point, away from Γ, VASP relaxed 15 defect structures with PBEsol, and then, with r²SCAN+rVV10, the best at each charge that the defect held. A relaxation stops, often at its first step in the second functional, once it is predicted to gain under 4 meV more in the first or 8 meV in the second (16 after its first step), and that gain is counted. One that runs out of steps may have up to 50 meV left. The size correction (after Kumagai and Oba) uses a static permittivity of 14.7, from our DFT code's perturbation theory with HSE06. Of the structures in PBEsol, 4 began from random distortions, at a charge of +1. Where PBEsol left other forms near the best there, the lowest few were relaxed in r²SCAN+rVV10 too. That stage found no clearly lower state that is counted.", "At a charge of +1, it has 4 As at 2.63 Å, where In had 4 As at 2.63 Å.", "With so narrow a gap in r²SCAN the bands are far from parabolic, so the band mass is rough, and so is a shallow level's depth.", "Only the nearest neighbours are listed, so longer bonds may be left out.", "Every value leaves out spin–orbit coupling, which in r²SCAN+rVV10 narrows the host's gap by 0.11 eV (80%).", "The host was relaxed with its symmetry kept. On a coarser k-mesh that both codes took, VASP's gap with the supercell's PAW files differs from our DFT code's in HSE06 by −0.006 eV (−1.5%), and in DD-RSH-CAM by −0.042 eV (−7.8%). The conduction-band bottom is set by our DFT code's gap, so depths below it from VASP's cells would change by as much against VASP's own.", "DD-RSH-CAM's share of exact exchange comes from the electronic permittivity in HSE06, since r²SCAN nearly closes the gap, and wasn't made self-consistent. Fitted to the screening in the random-phase approximation on r²SCAN's bands, its inverse range is 1.17 Å⁻¹.", "Spin–orbit coupling closes the host's gap in r²SCAN, or nearly does, and may invert its bands, so that gap's change may understate how far the edges move.", "The search can still miss a lower structure. In 91 settled defects of a random sample, twelve further random starting structures at each charge that they held lowered the least energy at some Fermi level by over 0.1 eV in 11, in r²SCAN's first supercell. The median of those falls was 0.4 eV (17% of the gap), and the largest 1.9 eV. Counting unstable charges too, 27 of 424 states fell by over 0.1 eV. This record's values include no such further random structures.", "To scale any error here, 0.1 eV is 23% of this crystal's gap in HSE06. The tests and other runs of ours that the methods' notes cite mostly used earlier builds of the programs."], "on r²SCAN+rVV10": ["Aligned by the mean electrostatic potential, HSE06's valence-band top lies 0.16 eV below r²SCAN+rVV10's, and its conduction-band bottom 0.14 eV above r²SCAN+rVV10's, whose gap is 0.13 eV with the supercell's settings. Unless it is said below, a deep level stays put while those edges move, so its depth changes by that edge's shift.", "With r²SCAN+rVV10, VASP also relaxed the states that are stable or nearly so in a larger supercell, of 128 atoms whose images lie 17.2 Å apart, and corrected them likewise. That changed their energies by −0.01 eV at +1. In that cell they and the perfect crystal were last relaxed with four k-points in place of one, which by itself changed their energies by up to 0.01 eV. The results include those changes, while the structures are the first cell's. Any other charge takes the change of the nearest one that was repeated. Counting from the valence-band top, the first cell alone gave (+1/0) shallow, under 0.01 eV from the conduction-band bottom by a hydrogen-like model.", "The level (+1/0) is shallow: no deeper state of its electron was found by a search that began in PBEsol, and a hydrogen-like model with a calculated band mass of 0.046 free-electron masses binds it by under 0.01 eV.", "With the Fermi level at the valence-band top, the formation energy is 2.31 eV at a charge of −1. By these runs that charge is never stable, and in a larger cell the defect may not keep it.", "When neutral it costs about nothing, so it mixes freely with the host.", "The chemical potentials rest on energies at 0 K in r²SCAN+rVV10, by our DFT code, of the elements, the host and any competing phases, each relaxed within its symmetry and searched for lower magnetic states in small cells. Those phases were picked from lists of known and predicted crystals by earlier calculations and learned potentials' estimates, so one may have been missed. Unmeasured cells that seem to be only the host with a little of the guest weren't counted.", "The formation energy depends only on the difference between the two chemical potentials, and other pairs may give the same."], "on HSE06": ["Our DFT code then relaxed the perfect cell and three of the defect's structures in HSE06, on the same lattice but without dispersion forces. The perfect cell's atoms hardly moved. The valence-band top is the perfect cell's highest level, moved by HSE06's step from its k-point to the true top, and the gap of 0.4 eV is HSE06's by our DFT code.", "At each structure's end our DFT code searched for a lower electronic state, with the net spin free. The atoms were held in that search, so it can miss a state that is lower only once they have moved. For the states that count it found none more than 0.03 eV lower.", "With r²SCAN+rVV10, VASP also relaxed the states that are stable or nearly so in a larger supercell, of 128 atoms whose images lie 17.2 Å apart, and corrected them likewise. That changed their energies by −0.01 eV at +1. In that cell they and the perfect crystal were last relaxed with four k-points in place of one, which by itself changed their energies by up to 0.01 eV. HSE06 wasn't run in that cell, and its energies at those charges are given the same changes. Any other charge takes the change of the nearest one that was repeated.", "As the Fermi level rises through the gap, the defect's charge goes from +1 to 0. (+1/0) is shallow: no deeper state of its electron was found, and a hydrogen-like model with a calculated band mass of 0.046 free-electron masses binds it by under 0.01 eV. No negative state was found to be stable in the gap.", "Counting from the valence-band top, the study from r²SCAN+rVV10's energies, in the same gap, has (+1/0) shallow, under 0.01 eV from the conduction-band bottom by a hydrogen-like model.", "The defect's own relaxation in HSE06 gained 0.00 eV at +1, 0.01 eV at 0 and 0.01 eV at −1.", "A shallow level's depth isn't the hybrid's own, since the model takes the mass and permittivity that the study in r²SCAN used."], "on DD-RSH-CAM": ["Our DFT code then relaxed the perfect cell and three of the defect's structures in DD-RSH-CAM, on the same lattice but without dispersion forces. The perfect cell's atoms hardly moved. The valence-band top is the perfect cell's highest level, moved by DD-RSH-CAM's step from its k-point to the true top, and the gap of 0.5 eV is DD-RSH-CAM's by our DFT code. DD-RSH-CAM's share of exact exchange falls from 100% at short range to 8% at long range, which is the inverse of the crystal's electronic permittivity, and is half way between at 0.4 Å.", "At each structure's end our DFT code searched for a lower electronic state, with the net spin free. The atoms were held in that search, so it can miss a state that is lower only once they have moved. For the states that count it found none more than 0.03 eV lower.", "With r²SCAN+rVV10, VASP also relaxed the states that are stable or nearly so in a larger supercell, of 128 atoms whose images lie 17.2 Å apart, and corrected them likewise. That changed their energies by −0.01 eV at +1. In that cell they and the perfect crystal were last relaxed with four k-points in place of one, which by itself changed their energies by up to 0.01 eV. DD-RSH-CAM wasn't run in that cell, and its energies at those charges are given the same changes. Any other charge takes the change of the nearest one that was repeated.", "As the Fermi level rises through the gap, the defect's charge goes from +1 to 0. (+1/0) is shallow: no deeper state of its electron was found, and a hydrogen-like model with a calculated band mass of 0.046 free-electron masses binds it by under 0.01 eV. No negative state was found to be stable in the gap.", "Counting from the valence-band top, the study from r²SCAN+rVV10's energies, in HSE06's gap of 0.4 eV, has (+1/0) shallow, under 0.01 eV from the conduction-band bottom by a hydrogen-like model.", "The defect's own relaxation in DD-RSH-CAM gained 0.00 eV at +1, 0.01 eV at 0 and 0.01 eV at −1.", "A shallow level's depth isn't the hybrid's own, since the model takes the mass and permittivity that the study in r²SCAN used."]}, "run_times": ["HSE06 single point, with a search for lower states, in our DFT code (54 atoms): 255 s on 8 vCPUs (AMD EPYC).", "HSE06 relaxation, with a search for lower states, in our DFT code (54 atoms): 146 s on 8 vCPUs (AMD EPYC).", "HSE06 band edges of the host in our DFT code (2 atoms): 5 s on 16 vCPUs (AMD EPYC).", "HSE06 relaxation, with a search for lower states, in our DFT code, 3 runs (54 atoms): 12 to 19 s each on one H200.", "DD-RSH-CAM single point, with a search for lower states, in our DFT code (54 atoms): 230 s on 8 vCPUs (AMD EPYC).", "DD-RSH-CAM relaxation, with a search for lower states, in our DFT code (54 atoms): 110 s on 8 vCPUs (AMD EPYC).", "DD-RSH-CAM band edges of the host in our DFT code (2 atoms): 8 s on 16 vCPUs (AMD EPYC).", "DD-RSH-CAM relaxation, with a search for lower states, in our DFT code, 3 runs (54 atoms): 17 to 50 s each on one H200.", "HSE06 single point of a reference in our DFT code, 2 runs (1 to 2 atoms): 12 to 15 s each on 8 vCPUs (AMD EPYC).", "r²SCAN+rVV10 single point, with a search for lower states, in our DFT code, 2 runs (54 atoms): 44 to 117 s each on 8 vCPUs (AMD EPYC, Intel Xeon).", "r²SCAN+rVV10 single point of a reference in our DFT code, 2 runs (1 to 2 atoms): 3 to 8 s each on 8 vCPUs (AMD EPYC)."]}